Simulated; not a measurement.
{"step": "CH2CHCHC* → CHCHCHC* + H*", "face": "γ-TiAl(110)", "about": "Part of a network of reactions for the thermal atomic layer deposition of TiAl on itself. The slab was cut from the crystal at rev-vdW-DF2's lattice (a = 2.808, c = 4.064 Å), and is 8.4 Å thick, with its lowest 57% of atoms held and Al outermost. Its indices are those of the usual four-atom cell, whose a is √2 times that one. In rev-vdW-DF2 it had the lowest surface energy, by only 1 to 3%, of 8 endings of 5 low-index faces that aren't polar, each in its smallest cell, at chemical potentials midway between those of the film's equilibria with its two neighbouring solids. In rev-vdW-DF2's tests of this slab with Cl, CO and an adatom, a finer k-mesh than the energies' moved an energy of adsorption by up to 0.02 eV (1.3%), a wider cell (where the site was the same) by 0.02 eV (1.4%), and more held layers by 0.09 eV (6.0%), where the percentages are of those energies' mean size. The film is taken to be this form of the crystal, though it may grow in another, or be amorphous. The clean slab has no moment in rev-vdW-DF2, but r²SCAN+rVV10 has a magnetic state that is 5 meV an atom lower, which isn't used.", "method": "Plane-wave PAW DFT in our DFT code. rev-vdW-DF2 made the structures and vibrations, from starts that learned potentials proposed, and r²SCAN+rVV10, optB88-vdW and RPBE are single points on those structures. optB88-vdW is close kin to rev-vdW-DF2, so their agreement shows little, and RPBE has no dispersion, so it binds large fragments too weakly. A star marks what is adsorbed. Each fragment is alone in its cell on a clean face, where a film that grows is crowded and rough. Energies are electronic, with no zero-point energy unless they say so. The slab is Al48Ti36, with its lowest 48 atoms held, in a cell of 1.37 nm² by 25 Å, with a dipole correction. Its k-mesh is 2×2 shifted for structures and 3×3 for energies, which are extrapolated from a Gaussian smearing of 0.2 eV. Each energy had a search for lower electronic states. rev-vdW-DF2's also tested for a magnet, and the other methods have spin only where it found one. Wavenumbers are with the slab held still, so by the reduced mass the stretch of a bond to one of its atoms is too low, by up to about half where that atom is much the lighter. Reactants and products are each at their lowest found, and apart, from runs that aren't among those timed here. Atoms count as bonded within 1.22 times the sum of their covalent radii plus 0.1 Å, and hollows of different stacking aren't told apart.", "search": "The learned potential PET-MAD began 18 scans and 40 guesses with the bonds half made, and refined the lowest, which it also tried at 24 other places. Another learned potential climbed from 32 copies of the lowest tops. DFT tried 2 of the lowest paths, and a lower one may exist. Moves between sites and conformers are taken to be faster than the step. One calculator jumped between all these structures, which is the likely cause of any warning on its trajectory's energy.", "known_errors": ["Against 15 barriers of small molecules on Ru, Rh, Ir and NiAl, derived from measurements (three are those of functionals that match molecular beams, one of them RPBE), the mean absolute error was 0.41 eV (46% of the mean size) in rev-vdW-DF2, 0.50 (55%) in r²SCAN+rVV10, 0.35 (39%) in optB88-vdW and 0.16 (18%) in RPBE. On average rev-vdW-DF2 put the 7 from the gas 0.56 eV (77%) too low, the 5 splittings on the surface 0.29 eV (31%) too low and the 3 recombinations 0.28 eV (22%) too high. In rev-vdW-DF2, 29 differences between them of over 0.2 eV (0.87 on average) were 58% off, and 86% had the right sign. So rev-vdW-DF2 missed our pass mark (0.2 eV and 25%, with differences under 50% off and 85% right in sign). RPBE met it. Trends between faces are barely tested. No measured case had a halogen, a precursor or a large ligand, or was on Mo or a silicide.", "A random 162 steps were searched again on PET-MAD alone, about three times as hard and from another seed. In rev-vdW-DF2 its top was over 0.1 eV lower (about 14% of a typical barrier) in 24, and that much higher in 11. Only 10 of the lower ones were converged saddles that lead to the products, and those were at most 0.5 eV lower.", "As a test of the program alone, VASP made r²SCAN+rVV10 single points on the same structures for 1099 steps of smaller fragments without spin. Its barriers differed from our DFT code's by a mean 0.004 eV (0.6% of their mean size), and by at most 0.03."], "outcome": "The top is a saddle that was converged on DFT's forces, with a negative curvature along its mode. DFT relaxations from its two sides gave the structures before and after it. Those could stop at 0.05 eV/Å, so either may be a shelf and no true minimum.", "top_above_the_reactants_eV": {"rev-vdW-DF2": 0.59, "r²SCAN+rVV10": 0.62, "optB88-vdW": 0.62, "RPBE": 0.87, "range": "0.28 eV, 41% of their mean size (0.03 eV without RPBE)"}, "reaction_energy_eV": {"rev-vdW-DF2": -0.75, "r²SCAN+rVV10": -0.77, "optB88-vdW": -0.66, "RPBE": -0.33, "range": "0.44 eV, 70% of their mean size (0.11 eV without RPBE)", "signs": "agree"}, "rates": {"about": "By transition-state theory, at kT/h over the highest in free energy of the top and the two sides, with no tunnelling, diffusion or count of equivalent paths. Where two fragments meet, a constant is per site, and is to be multiplied by both coverages. The adsorbate's atoms vibrate harmonically on a rigid slab, with imaginary modes and those under 50 cm⁻¹ raised to that, which understates the entropy of what is loosely bound.", "°C": [200, 300, 400], "forward": {"rev-vdW-DF2_zero_point_change_to_the_top_eV": -0.16, "rev-vdW-DF2_prefactor_over_the_top_at_300_°C_per_s": "5.3e+12", "log10_rate_constant_per_s": {"rev-vdW-DF2": [8.1, 9.0, 9.6], "r²SCAN+rVV10": [7.8, 8.7, 9.4], "optB88-vdW": [7.8, 8.7, 9.3], "RPBE": [5.2, 6.5, 7.5], "range": [2.9, 2.5, 2.1], "range_without_RPBE": [0.3, 0.3, 0.3]}}, "backward": {"rev-vdW-DF2_zero_point_change_to_the_top_eV": -0.01, "rev-vdW-DF2_prefactor_over_the_top_at_300_°C_per_s": "9.8e+12", "log10_rate_constant_per_s": {"rev-vdW-DF2": [-1.1, 1.4, 3.1], "r²SCAN+rVV10": [-1.7, 0.9, 2.7], "optB88-vdW": [-0.6, 1.8, 3.5], "RPBE": [0.4, 2.6, 4.2], "range": [2.1, 1.7, 1.5], "range_without_RPBE": [1.1, 0.9, 0.8]}}}, "in_rev-vdW-DF2": {"apart": {"CH2CHCHC*": "C to 2 Al and 2 Ti; C to 1 Al (×2)", "CHCHCHC*": "C to 2 Al and 2 Ti (×2); H to 1 Ti", "H*": "H to 1 Al and 2 Ti"}, "along_the_path": {"before": {"eV_against_the_top_on_the_structures_mesh": -0.61, "parting_C6–H7_Å": 1.1, "bonded": "C to 2 Al and 2 Ti; C to 1 Al (×2)"}, "top": {"eV_against_the_top_on_the_structures_mesh": 0.0, "parting_C6–H7_Å": 1.6, "bonded": "C to 2 Al and 2 Ti; C to 1 Al (×2); H to 1 Al and 2 Ti"}, "after": {"eV_against_the_top_on_the_structures_mesh": -0.88, "parting_C6–H7_Å": 2.85, "bonded": "C to 2 Al and 2 Ti; C to 2 Al; H to 1 Al and 2 Ti"}}, "at_the_top": {"bonds_to_the_slab_Å": {"C1–Ti(s)": [2.06, 2.16], "C1–Al(s)": [2.1, 2.13], "C2–Al(s)": [2.42], "C6–Al(s)": [2.0], "H7–Al(s)": [1.85], "H7–Ti(s)": [1.97, 2.08]}, "own_bonds_Å": {"C1–C2": 1.46, "C2–H3": 1.1, "C2–C4": 1.39, "C4–H5": 1.1, "C4–C6": 1.42, "C6–H8": 1.1}, "bader_charge_e": -3.18, "bader_charges_e": {"C1": -1.67, "C2": -0.2, "H3": 0.02, "C4": -0.04, "H5": 0.03, "C6": -0.75, "H7": -0.6, "H8": 0.02}, "work_function_eV": {"clean": 4.29, "with_it": 4.04}, "d_band_centre_of_the_bonded_atoms_when_clean_eV": 1.13, "largest_move_of_a_slab_atom_Å": 0.32, "wavenumbers_cm-1": "748i 126 173 189 319 339 409 497 565 715 730 814 877 994 1010 1077 1123 1158 1225 1343 1420 2973 2982 3016", "structure_Å": "C1 0.00 0.00 0.32; C2 0.33 0.26 1.71; H3 0.33 -0.56 2.44; C4 0.48 1.57 2.17; H5 0.47 1.75 3.26; C6 0.66 2.68 1.31; H7 -0.47 2.86 0.18; H8 0.43 3.66 1.78; Ti(s) -0.05 -1.29 -1.28; Ti(s) -0.01 1.54 -1.20; Al(s) -2.11 0.06 0.06; Al(s) 2.09 -0.01 0.09; Al(s) 2.27 2.88 0.14; Ti(s) -0.09 4.28 -1.29; Al(s) -2.31 2.91 0.00"}}, "run_times": ["a search for a fragment's poses with the learned potential PET-MAD (92 atoms): 804 s on 16 vCPUs (Intel Xeon).", "a search for a step's saddles with the learned potential PET-MAD (92 atoms): 987 s on 16 vCPUs (AMD EPYC).", "rev-vdW-DF2 search for a saddle and its ends in our DFT code, with the learned potential PET-MAD choosing the steps (92 atoms): 789 s on 16 vCPUs (AMD EPYC).", "rev-vdW-DF2 relaxation of a slab in our DFT code (84 atoms): 24 s on 16 vCPUs (AMD EPYC).", "rev-vdW-DF2 single point on a slab in our DFT code, with a search for lower electronic states, 3 runs (84 to 92 atoms): 22 to 348 s each on 16 vCPUs (AMD EPYC).", "r²SCAN+rVV10 single point on a slab in our DFT code, with a search for lower electronic states, 2 runs (84 to 92 atoms): 85 to 157 s each on 16 vCPUs (AMD EPYC).", "optB88-vdW single point on a slab in our DFT code, with a search for lower electronic states, 2 runs (84 to 92 atoms): 35 to 102 s each on 16 vCPUs (AMD EPYC, Intel Xeon).", "RPBE single point on a slab in our DFT code, with a search for lower electronic states, 2 runs (84 to 92 atoms): 26 to 38 s each on 16 vCPUs (AMD EPYC).", "searches for saddles and their ends with a learned potential, and not DFT (92 atoms): 7 s on one shared H100.", "rev-vdW-DF2 force constants of an adsorbate by finite differences in our DFT code, 2 runs (92 atoms): 327 to 701 s each on 16 vCPUs (AMD EPYC, Intel Xeon)."]}